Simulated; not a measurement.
{"material": "amorphous SiO₂/largely crystalline HfO₂ with an oxide layer of 75% Ge and 25% Ti", "family": "dipole layers between amorphous silica and largely crystalline hafnia", "design": {"dopant": "Ge", "codopant": "Ti", "share": 25}, "added_cations_1e14_per_cm2": {"Ge": 5.44, "Ti": 1.81}, "method": "Learned potentials made this structure. NEP89 quenched the two films, and PET-MAD relaxed them, and then, with every mass set to 25 u, melted the middle of the stack at 5000 K, held it at 3200 K for 4.5 ps, cooled it to 1400 K in 9 ps and then to 100 K, and relaxed it. r²SCAN at 500 eV (PAW, Γ point, dipole correction) then relaxed it for up to 12 steps, towards 0.12 eV/Å. Atoms tagged 0 stayed where the potentials put them, and those tagged 2 moved as one body. The undoped stacks' and crystalline oxides' values were calculated beforehand in the DFT code, with the same PAW files. A threshold shift is the vacuum step of a blank, which is the same stack with a layer of HfO₂, less this stack's.", "check_against_measurements": "This method missed its check: for six elements, differences between mean shifts were 0.32 V off, where 0.25 was allowed and predicting no change gives 0.44. That supports a large change's direction, and not its size. The other quantities are unchecked. No measured shift was compared for Ge. Measured with Ti alone, in other stacks: about +0.25 V for 1 nm of its oxide (Maeng et al., Applied Physics Letters 96, 082905, 2010).", "limits": "There is no silicon channel, gate metal or fixed charge, and the layer was put at the interface by hand. The potentials have no explicit long-range electrostatics. PET-MAD's energies favour large dipoles more than r²SCAN's do, so it probably exaggerates differences between layers. The slab's free faces can set its gap. The melt's height is fixed by an assumed volume for each oxide, which the added thickness mostly repeats.", "note": "This is one small glass. Its step scatters from glass to glass by 0.6 to 1.2 V, depending on the layer, so only the mean of many is a prediction. A state's shares are as the DFT code divides it among the atoms, and another division would give other shares.", "zero_of_the_shifts": "The blank only adds HfO₂ to HfO₂, which should shift nothing, yet its vacuum step lies 0.26 ± 0.05 V from that of the stack with no layer, for an unknown cause. So the zero of these shifts is unsure by about that much, and those from the blank were mostly more negative than the measured ones. This layer's mean shift is negative from the blank and positive from the stack with no layer, so the calculation doesn't show which way it moves a threshold.", "threshold_shift_of_all_cells_V": {"mean": -0.03, "standard_error": 0.064, "cells": 124, "mean_from_the_stack_with_no_layer": 0.237}, "r2SCAN": {"vacuum_step_hafnia_less_silica_eV": -1.835, "slab_gap_eV": 4.354, "highest_filled_state_shares": {"O": 0.96, "Si": 0.01, "Hf": 0.02, "Ge": 0.01, "Ti": 0.0}, "lowest_empty_state_shares": {"O": 0.36, "Si": 0.01, "Hf": 0.12, "Ge": 0.12, "Ti": 0.39}, "threshold_shift_V": -0.019, "largest_force_left_eV_per_angstrom": 0.086, "dopants": {"Ge": {"effective_coordination_number": 4.08, "oxygen_bond_angstrom": 1.765, "share_of_its_oxygens_on_Si": 0.13, "share_of_its_oxygens_on_Hf": 0.65}, "Ti": {"effective_coordination_number": 3.96, "oxygen_bond_angstrom": 1.805, "share_of_its_oxygens_on_Si": 0.5, "share_of_its_oxygens_on_Hf": 0.12}}, "Si_O_Si_bridges": 42, "oxygens_on_one_Si": 12, "O_O_bonds": 0}, "structure_from_the_learned_potentials": {"cell_angstrom": [10.5, 10.5, 29.0], "elements": "O O O O O O O O O O Si O O Si O Si O Si Si Si O O Si O Si Si O O O O O O O O O Si Si Si Si O O O O Si Si Si Si O O O O O O Si O Si Si Si O Si Si O O O Si O O O O O O O Hf O O Hf O O O Hf Hf O Hf O Hf Hf Hf Hf O Hf O O Hf O O O Hf Hf Hf O O O O O O O O O O O O Hf Hf O Hf Hf O O O Hf O O Hf O O O O O Hf O O O O O O Hf O O Hf O O O O Hf O Ge O O Ti O O O O O Ge Ti O Ge O Ge O O Ge O Ge O O O", "tags": "000000101001100110010111001110000001011111110011010100101011101010111111111211222211112211212122112222211112221211221211111121212122122122112222111111111111111111111111", "positions_angstrom": [[5.554, 1.892, 6.158], [6.562, 4.452, 5.65], [10.26, 9.547, 7.596], [0.335, 1.472, 8.715], [4.855, 10.169, 7.523], [3.696, 0.195, 5.182], [0.51, 6.222, 13.381], [0.95, 10.071, 5.269], [2.522, 10.174, 12.273], [6.982, 8.707, 7.624], [5.445, 3.518, 6.453], [0.355, 8.737, 15.007], [4.55, 0.929, 11.038], [2.313, 3.588, 6.086], [0.058, 5.784, 7.861], [3.364, 7.336, 9.401], [5.118, 5.368, 12.283], [0.138, 5.9, 6.247], [1.889, 1.726, 8.318], [5.855, 1.03, 13.714], [4.656, 7.613, 8.428], [3.28, 8.539, 10.487], [8.337, 2.072, 15.162], [8.067, 3.677, 9.298], [2.177, 0.62, 5.642], [10.296, 10.442, 8.924], [6.991, 3.544, 11.656], [2.678, 2.337, 12.318], [9.176, 2.202, 11.155], [8.821, 9.131, 5.565], [3.919, 3.954, 5.995], [5.776, 3.847, 8.043], [0.394, 7.495, 5.897], [2.238, 0.575, 7.251], [6.264, 9.827, 5.382], [6.029, 0.38, 10.809], [7.304, 8.705, 6.01], [3.527, 2.139, 10.954], [0.439, 6.477, 9.261], [0.269, 3.818, 12.488], [9.018, 10.193, 9.86], [6.475, 5.593, 10.116], [3.704, 5.942, 10.063], [3.856, 5.003, 11.339], [7.601, 5.665, 6.093], [6.919, 4.729, 8.847], [9.859, 2.503, 12.575], [6.581, 0.402, 12.361], [7.612, 5.646, 7.715], [1.85, 7.228, 8.829], [9.173, 5.46, 5.646], [8.789, 2.705, 13.737], [2.057, 3.175, 7.634], [10.387, 9.056, 6.053], [0.979, 9.824, 9.957], [5.102, 0.3, 6.039], [6.6, 5.111, 11.68], [5.566, 8.991, 8.389], [2.558, 5.122, 12.251], [1.962, 9.215, 11.123], [7.79, 2.681, 10.529], [7.103, 7.134, 5.556], [9.705, 7.42, 9.708], [1.957, 2.213, 5.22], [0.959, 5.226, 12.158], [1.336, 4.87, 5.736], [5.935, 9.518, 9.908], [7.711, 5.95, 12.454], [0.652, 5.548, 10.585], [0.869, 8.298, 11.881], [2.663, 1.686, 9.688], [6.894, 1.462, 9.985], [4.954, 2.917, 18.166], [0.975, 3.686, 16.409], [8.322, 7.028, 20.185], [1.331, 7.143, 22.285], [5.979, 4.864, 14.921], [8.222, 4.434, 19.682], [8.331, 5.778, 23.761], [10.082, 4.478, 23.39], [4.834, 1.894, 22.288], [4.834, 5.775, 23.758], [9.891, 5.403, 19.79], [8.414, 1.21, 20.097], [1.393, 2.854, 18.152], [9.575, 8.736, 11.126], [6.58, 9.727, 23.387], [6.584, 4.482, 23.388], [8.478, 8.503, 12.712], [6.591, 0.421, 19.599], [6.58, 8.254, 21.996], [2.057, 9.333, 17.209], [1.33, 1.892, 22.29], [1.342, 6.783, 20.151], [1.33, 8.583, 23.81], [8.329, 0.525, 23.765], [0.493, 10.436, 16.07], [10.201, 0.355, 19.642], [10.079, 9.729, 23.388], [3.082, 3.004, 22.004], [10.082, 3.004, 22.002], [8.328, 8.584, 23.808], [4.835, 3.334, 23.815], [0.944, 4.243, 19.467], [1.404, 9.56, 19.814], [4.364, 9.726, 18.821], [4.625, 2.688, 16.25], [4.828, 0.525, 23.76], [10.082, 8.254, 21.998], [3.081, 8.256, 21.998], [6.104, 4.582, 17.762], [8.331, 7.142, 22.283], [3.281, 5.698, 19.654], [7.3, 6.689, 17.869], [4.83, 7.143, 22.284], [3.082, 4.478, 23.39], [0.301, 1.149, 17.874], [1.332, 5.774, 23.759], [5.096, 2.482, 13.52], [6.527, 5.534, 19.548], [5.948, 7.882, 13.68], [0.222, 1.154, 12.865], [1.064, 7.997, 18.544], [4.706, 10.445, 14.147], [8.332, 3.335, 23.815], [6.433, 1.652, 18.147], [10.079, 5.726, 21.803], [9.777, 9.184, 18.359], [8.332, 1.892, 22.29], [3.005, 4.577, 17.797], [1.331, 3.332, 23.818], [3.074, 0.476, 21.804], [7.26, 9.233, 18.9], [3.081, 5.727, 21.804], [10.077, 0.476, 21.805], [3.029, 0.459, 19.742], [4.831, 8.583, 23.811], [6.578, 0.477, 21.804], [7.36, 5.168, 16.242], [4.751, 4.294, 19.804], [1.328, 0.524, 23.762], [6.583, 5.727, 21.8], [6.584, 3.005, 22.001], [3.08, 9.73, 23.388], [8.192, 3.379, 16.122], [2.242, 4.865, 16.166], [3.101, 1.851, 18.29], [8.123, 6.688, 15.134], [4.526, 8.647, 14.401], [1.272, 1.643, 20.168], [1.882, 0.87, 15.113], [6.951, 1.254, 14.874], [3.227, 4.523, 14.771], [9.942, 6.739, 18.235], [7.612, 7.286, 13.595], [1.958, 1.016, 13.294], [4.802, 1.465, 20.2], [1.298, 7.382, 14.447], [2.92, 7.898, 13.985], [4.756, 3.627, 14.822], [3.026, 7.256, 18.275], [4.733, 8.406, 16.214], [3.726, 8.721, 17.551], [9.39, 0.941, 15.622], [8.382, 7.918, 18.589], [4.885, 6.824, 20.126], [4.176, 3.57, 10.668], [1.577, 6.488, 16.0]]}, "structure_after_r2SCAN": {"cell_angstrom": [10.5, 10.5, 29.0], "elements": "O O O O O O O O O O Si O O Si O Si O Si Si Si O O Si O Si Si O O O O O O O O O Si Si Si Si O O O O Si Si Si Si O O O O O O Si O Si Si Si O Si Si O O O Si O O O O O O O Hf O O Hf O O O Hf Hf O Hf O Hf Hf Hf Hf O Hf O O Hf O O O Hf Hf Hf O O O O O O O O O O O O Hf Hf O Hf Hf O O O Hf O O Hf O O O O O Hf O O O O O O Hf O O Hf O O O O Hf O Ge O O Ti O O O O O Ge Ti O Ge O Ge O O Ge O Ge O O O", "tags": "000000101001100110010111001110000001011111110011010100101011101010111111111211222211112211212122112222211112221211221211111121212122122122112222111111111111111111111111", "positions_angstrom": [[5.554, 1.892, 6.158], [6.562, 4.452, 5.65], [10.26, 9.547, 7.596], [0.335, 1.472, 8.715], [4.855, 10.169, 7.523], [3.696, 0.195, 5.182], [0.557, 6.012, 13.364], [0.95, 10.071, 5.269], [2.62, 10.055, 12.286], [6.982, 8.707, 7.624], [5.445, 3.518, 6.453], [0.461, 8.305, 15.093], [4.634, 0.876, 11.009], [2.313, 3.588, 6.086], [0.058, 5.784, 7.861], [3.416, 7.283, 9.43], [5.195, 5.179, 12.345], [0.138, 5.9, 6.247], [1.889, 1.726, 8.318], [6.018, 0.684, 13.708], [4.656, 7.613, 8.428], [3.321, 8.526, 10.458], [8.54, 1.696, 15.117], [8.067, 3.643, 9.258], [2.177, 0.62, 5.642], [10.296, 10.442, 8.924], [6.996, 3.365, 11.612], [2.773, 2.214, 12.333], [9.225, 2.126, 11.068], [8.821, 9.131, 5.565], [3.919, 3.954, 5.995], [5.776, 3.847, 8.043], [0.394, 7.495, 5.897], [2.238, 0.575, 7.251], [6.264, 9.827, 5.382], [6.098, 0.298, 10.767], [7.304, 8.705, 6.01], [3.584, 2.061, 10.936], [0.475, 6.38, 9.292], [0.364, 3.609, 12.468], [9.043, 10.125, 9.877], [6.531, 5.529, 10.176], [3.823, 5.943, 10.164], [3.929, 4.912, 11.369], [7.601, 5.665, 6.093], [6.919, 4.729, 8.847], [9.939, 2.3, 12.488], [6.698, 0.187, 12.287], [7.612, 5.646, 7.715], [1.898, 7.108, 8.892], [9.173, 5.46, 5.646], [8.902, 2.395, 13.694], [2.057, 3.175, 7.634], [10.387, 9.056, 6.053], [0.987, 9.805, 9.982], [5.102, 0.3, 6.039], [6.666, 4.941, 11.707], [5.566, 8.991, 8.389], [2.613, 4.985, 12.259], [1.995, 9.154, 11.106], [7.829, 2.594, 10.449], [7.103, 7.134, 5.556], [9.766, 7.336, 9.78], [1.957, 2.213, 5.22], [1.013, 5.037, 12.129], [1.336, 4.87, 5.736], [5.96, 9.433, 9.906], [7.856, 5.652, 12.491], [0.683, 5.376, 10.568], [0.947, 8.195, 11.862], [2.677, 1.637, 9.686], [6.952, 1.36, 9.91], [5.181, 2.344, 18.147], [1.182, 3.169, 16.413], [8.54, 6.401, 20.238], [1.543, 6.448, 22.335], [6.168, 4.411, 14.963], [8.43, 3.817, 19.732], [8.543, 5.082, 23.811], [10.294, 3.783, 23.44], [5.046, 1.199, 22.338], [5.046, 5.079, 23.807], [10.099, 4.787, 19.819], [8.615, 0.574, 20.143], [1.595, 2.286, 18.137], [9.647, 8.676, 11.158], [6.792, 9.032, 23.437], [6.796, 3.786, 23.438], [8.63, 8.236, 12.781], [6.79, -0.18, 19.628], [6.792, 7.559, 22.045], [2.222, 8.8, 17.207], [1.542, 1.197, 22.34], [1.553, 6.144, 20.161], [1.542, 7.888, 23.86], [8.541, -0.17, 23.815], [0.679, 10.027, 16.049], [10.418, -0.252, 19.691], [10.291, 9.033, 23.438], [3.294, 2.309, 22.054], [10.294, 2.309, 22.052], [8.54, 7.889, 23.857], [5.047, 2.639, 23.865], [1.1, 3.578, 19.5], [1.622, 8.956, 19.823], [4.545, 9.178, 18.818], [4.751, 2.234, 16.247], [5.04, -0.17, 23.81], [10.294, 7.559, 22.048], [3.293, 7.56, 22.048], [6.347, 3.996, 17.767], [8.543, 6.447, 22.333], [3.499, 5.126, 19.676], [7.496, 6.113, 17.924], [5.042, 6.448, 22.334], [3.294, 3.783, 23.44], [0.487, 0.582, 17.903], [1.544, 5.078, 23.808], [5.21, 2.104, 13.535], [6.743, 4.901, 19.573], [6.132, 7.487, 13.733], [0.31, 0.94, 12.725], [1.264, 7.405, 18.557], [4.944, 10.04, 14.154], [8.544, 2.64, 23.865], [6.608, 1.026, 18.148], [10.291, 5.03, 21.853], [9.955, 8.577, 18.484], [8.544, 1.196, 22.34], [3.158, 4.091, 17.824], [1.543, 2.637, 23.868], [3.286, -0.219, 21.854], [7.425, 8.602, 18.995], [3.293, 5.032, 21.854], [10.289, -0.219, 21.855], [3.243, -0.117, 19.784], [5.043, 7.887, 23.861], [6.79, -0.219, 21.854], [7.571, 4.728, 16.247], [4.953, 3.683, 19.795], [1.54, -0.171, 23.812], [6.795, 5.031, 21.85], [6.796, 2.31, 22.051], [3.292, 9.034, 23.438], [8.453, 2.963, 16.132], [2.399, 4.408, 16.202], [3.314, 1.32, 18.347], [8.298, 6.308, 15.177], [4.703, 8.258, 14.412], [1.486, 1.01, 20.216], [2.023, 0.496, 15.089], [7.136, 0.904, 14.852], [3.397, 4.138, 14.802], [10.146, 6.133, 18.269], [7.826, 6.968, 13.65], [2.027, 0.879, 13.281], [5.018, 0.83, 20.263], [1.445, 7.0, 14.508], [3.039, 7.57, 14.036], [4.909, 3.223, 14.851], [3.251, 6.726, 18.308], [4.925, 7.952, 16.215], [3.888, 8.197, 17.54], [9.603, 0.557, 15.538], [8.58, 7.323, 18.662], [5.108, 6.198, 20.177], [4.205, 3.503, 10.634], [1.708, 6.025, 16.027]]}, "run_times": ["melt and quench of 2 cells with the learned potential PET-MAD, 64 runs (168 atoms): 2,478 to 6,967 s each on 4 vCPUs (AMD EPYC, Intel Xeon).", "r²SCAN relaxation, 127 runs (168 atoms): 91 to 1,007 s each on 16 vCPUs (AMD EPYC, Intel Xeon).", "HSE06 single point, 4 runs (168 atoms): 656 to 1,028 s each on 16 vCPUs (AMD EPYC, Intel Xeon)."]}